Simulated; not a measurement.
{"film": "amorphous In–Ga–Zn oxide (In:Ga:Zn = 2:3:1)", "defect": "an oxygen vacancy", "method": "Plane-wave PAW DFT in VASP 6.6.1, with the potentials In_d, Ga_d_GW, Zn, O and H, at 450 eV, in a periodic amorphous cell of about 72 metal atoms, made self-consistent at the one k-point (¼, ¼, ¼). Each run begins with a rough one in PBEsol, which in a charged cell gives a BRMIX warning, as it starts from neutral atoms. Every run is a single point at a structure that r²SCAN relaxed in our DFT code, in a cell that a learned potential had quenched. A defect's structure is a minimum from a search about one site. It needn't be the lowest there, nor its charge the stable one. The cell has one defect for about 100 O, and a uniform background cancels any charge. Its O are matched to the perfect film's by the least movement, which also names any vacant site, and a distance from the defect is from the nearest of that site and its H. r²SCAN and LAK are meta-GGAs, and HSE06 is a screened hybrid. A hyperfine coupling, as ESR or ENDOR sees it, is between the cell's one unpaired electron and a nucleus, with the atoms at rest, scalar relativity and no spin–orbit coupling. It has an isotropic (Fermi contact) part and a dipolar one, and its principal values include both. The core's polarisation is included for O, and left out for the metals. The nuclear g-factors are 5.586 for ¹H, −0.758 for ¹⁷O, 1.231 for ¹¹⁵In, 1.344 for ⁶⁹Ga and 0.350 for ⁶⁷Zn, from PySCF's table. An atom's spin is that within its own sphere, so the atoms' spins add up to less than one, and H's small sphere holds only about 37% of a neutral H atom's. The spread is the share of the atoms over which the spin lies, by the participation ratio of their spins' sizes. The pattern's standard deviation is that in field of all the ESR lines together, resolved splittings included, from the couplings of all the cell's In, Ga and H, taken as those isotopes, over all directions, at a g of 2 and in a much greater field. It isn't one line's width, and where one nucleus gives most of it, ESR may see separate lines. In, Ga and Zn count as bonded to O within 2.65, 2.35 and 2.5 Å, and to H within 2.45, 2.2 and 2.25, and H to O within 1.3.", "film's_making": "The film is modelled by 8 cubic, periodic and stoichiometric cells of 174 atoms, with no surface and no hydrogen of their own. A learned potential cooled each from a melt, at 10 K/ps from 1,900 to 700 K, at no pressure. r²SCAN relaxed the cells to zero pressure, though a cube keeps a shear stress of about 1 GPa, and aged them: it put a vacancy (neutral, and +2) or a proton at each O, or a hydride beside each metal atom, relaxed, undid that and relaxed again, and kept any form that was over 0.04 eV lower with no O–O or metal–metal bond. A wider search can still find lower ones. A sputtered or ALD film isn't made so, and its structure may differ.", "known_errors": "Such a form is almost never the stable one, and many sites have none. Of about 2,100, 99% lay over the mean of the two neighbouring charges in HSE06, and a neutral H atom by 1.7 to 3.2 eV. In eight small radicals in r²SCAN, each element's largest principal values were on average within 3% of those of PySCF with all electrons. In another, whose spin lies in a p orbital of O, r²SCAN's isotropic part there was 50% too large, and HSE06's 4%. At a Zn with spin in its d shell, the core's term that is left out can exceed the isotropic coupling. In six defects' cells in r²SCAN, four k-points moved the largest isotropic coupling by at most 3%, though in three the gap closed, so a larger cell, which wasn't tried, might not hold the electron so. LAK's and HSE06's values are at r²SCAN's structure, and would differ at their own. No second code has repeated a film.", "lab_check": "Against the largest principal values at ten nuclei, of interstitial Zn in ZnSe, H in CaF₂, muonium in MgO and the radicals ZnH, GaO and InO, HSE06's median miss was 5%, with eight within 30%, which passes our bars of 15% and three quarters. r²SCAN's was 5%, and LAK's 6%. But the only Ga and In among them, in GaO and InO, were 46 and 68% too small in HSE06, 30 and 44% in r²SCAN, and 10 and 12% in LAK. We found no measured coupling of a vacancy, or in a film.", "series": "Hyperfine couplings: oxygen vacancies in amorphous In–Ga–Zn oxide (In:Ga:Zn = 2:3:1)", "cell": {"name": "cell 4, site 163", "atoms_with_no_defect": "In24 Ga36 Zn12 O102", "side_Å": 13.04, "film's_density_g/cm³": 5.81}, "charge": "+1", "metals_about_the_vacant_site_in_the_perfect_film": "In2GaZn", "atoms_within_4_Å_of_the_defect_or_described_below,_by_their_numbers_in_this_cell,_xyz_in_Å": "the vacant site: 0.00 0.00 0.00; Zn 68: 0.01 0.94 -1.32; In 0: 1.25 0.80 1.15; O 105: 1.40 -0.47 -1.57; O 79: -1.87 1.35 -0.58; O 172: -1.66 -1.55 -0.77; In 19: 0.32 -2.18 -0.99; Ga 28: -2.62 -0.24 0.04; O 128: 1.11 2.48 -0.55; O 162: 1.85 -2.04 0.47; O 169: 1.21 -0.37 2.88; O 142: -2.58 -0.67 1.84; O 111: -0.46 0.78 -3.21; O 127: -1.35 2.16 2.21; O 90: 3.34 0.86 0.50; Ga 27: -2.33 2.73 0.67; O 157: 1.64 2.37 2.53; O 101: 0.01 -3.23 2.12; In 18: 3.68 -1.15 -0.32; Ga 37: 2.34 -0.19 -3.15; Ga 56: -2.42 0.87 3.04; O 84: -0.76 -2.30 -3.16; In 8: 3.14 3.74 3.27", "about_this_form": ["A wider search in r²SCAN has since found a lower form at this site and charge.", "In r²SCAN this form's highest filled level lies over the conduction edge or within 0.6 eV of it, so in a larger cell the band may take its electrons."], "electrons": "one more than O²⁻, OH⁻, H⁻ and H₂ need", "spin's_spread": {"r²SCAN": 0.038, "LAK": 0.033, "HSE06": 0.028}, "atom_with_the_most_spin_in_its_sphere": {"r²SCAN": "In 0", "LAK": "In 0", "HSE06": "In 0"}, "nuclei,_which_are_any_H_and_the_atoms_with_the_most_spin_or_contact_density": [{"nucleus": "¹¹⁵In of atom 0", "neighbours": "O at 2.09, 2.12, 2.19 and 2.39 Å; nearest metal Zn at 2.77 Å", "from_the_defect_Å": 1.88, "in_the_perfect_film": "O at 2.03, 2.07, 2.10, 2.18 and 2.38 Å; nearest metal Zn at 2.97 Å", "moved_from_there_Å": 0.28, "spin_in_s,_p_and_d": {"r²SCAN": "0.169 0.078 0.001", "LAK": "0.184 0.087 -0.002", "HSE06": "0.207 0.081 0.004"}, "isotropic_coupling_MHz": {"r²SCAN": 5407, "LAK": 5655, "HSE06": 5954}, "principal_values_MHz": {"r²SCAN": [5330, 5332, 5560], "LAK": [5566, 5571, 5829], "HSE06": [5867, 5872, 6123]}}, {"nucleus": "¹⁷O of atom 128", "neighbours_(and_how_many_O_each_metal_has)": "Ga at 1.85 Å (4 O), Zn at 1.94 Å (4 O), Zn at 2.04 Å (4 O), In at 2.39 Å (4 O)", "from_the_defect_Å": 2.77, "in_the_perfect_film": "Ga at 1.87 Å (4 O), Zn at 1.93 Å (4 O), Zn at 2.00 Å (5 O), In at 2.38 Å (5 O)", "moved_from_there_Å": 0.1, "spin_in_s,_p_and_d": {"r²SCAN": "0.011 0.053 0.000", "LAK": "0.011 0.055 0.000", "HSE06": "0.012 0.055 0.000"}, "isotropic_coupling_MHz": {"r²SCAN": -104, "LAK": -106, "HSE06": -111}, "principal_values_MHz": {"r²SCAN": [-93, -93, -124], "LAK": [-96, -96, -125], "HSE06": [-100, -100, -134]}}, {"nucleus": "¹⁷O of atom 169", "neighbours_(and_how_many_O_each_metal_has)": "Zn at 1.95 Å (4 O), In at 2.09 Å (4 O), In at 2.14 Å (5 O), In at 2.24 Å (7 O)", "from_the_defect_Å": 3.15, "in_the_perfect_film": "Zn at 1.95 Å (4 O), In at 2.10 Å (5 O), In at 2.15 Å (5 O), In at 2.21 Å (6 O)", "moved_from_there_Å": 0.2, "spin_in_s,_p_and_d": {"r²SCAN": "0.007 0.050 0.000", "LAK": "0.007 0.055 0.000", "HSE06": "0.008 0.052 0.000"}, "isotropic_coupling_MHz": {"r²SCAN": -63.4, "LAK": -63.9, "HSE06": -66.7}, "principal_values_MHz": {"r²SCAN": [-53.5, -53.7, -83.1], "LAK": [-53.7, -54.1, -83.9], "HSE06": [-56.1, -56.4, -87.6]}}, {"nucleus": "⁶⁷Zn of atom 68", "neighbours": "O at 1.96, 2.00, 2.04 and 2.06 Å; nearest metal In at 2.77 Å", "from_the_defect_Å": 1.62, "in_the_perfect_film": "O at 1.94, 2.00, 2.07, 2.12 and 2.18 Å; nearest metal Ga at 2.78 Å", "moved_from_there_Å": 0.88, "spin_in_s,_p_and_d": {"r²SCAN": "0.011 0.009 0.013", "LAK": "0.010 0.009 0.012", "HSE06": "0.011 0.010 0.012"}, "isotropic_coupling_MHz": {"r²SCAN": 48.5, "LAK": 45.8, "HSE06": 49.6}, "principal_values_MHz": {"r²SCAN": [43.8, 46.2, 55.4], "LAK": [40.7, 43.1, 53.6], "HSE06": [44.8, 47.0, 57.0]}}, {"nucleus": "¹¹⁵In of atom 8", "neighbours": "O at 2.07, 2.13, 2.16, 2.29, 2.34, 2.35 and 2.63 Å; nearest metal In at 3.20 Å", "from_the_defect_Å": 5.88, "in_the_perfect_film": "O at 2.04, 2.13, 2.18, 2.20, 2.33 and 2.63 Å; nearest metal Ga at 3.21 Å", "moved_from_there_Å": 0.29, "spin_in_s,_p_and_d": {"r²SCAN": "0.003 0.001 0.000", "LAK": "0.002 0.001 0.000", "HSE06": "0.003 0.001 0.000"}, "isotropic_coupling_MHz": {"r²SCAN": 81.0, "LAK": 62.8, "HSE06": 69.5}, "principal_values_MHz": {"r²SCAN": [80.0, 80.0, 83.0], "LAK": [61.8, 61.8, 64.8], "HSE06": [68.3, 68.4, 71.7]}}, {"nucleus": "¹¹⁵In of atom 19", "neighbours": "O at 2.03, 2.09, 2.11, 2.13 and 2.43 Å; nearest metal Ga at 3.14 Å", "from_the_defect_Å": 2.42, "in_the_perfect_film": "O at 2.07, 2.12, 2.12, 2.21 and 2.24 Å; nearest metal Ga at 3.09 Å", "moved_from_there_Å": 0.24, "spin_in_s,_p_and_d": {"r²SCAN": "0.003 -0.001 0.000", "LAK": "0.002 -0.001 0.000", "HSE06": "0.002 -0.001 0.000"}, "isotropic_coupling_MHz": {"r²SCAN": 88.0, "LAK": 61.5, "HSE06": 70.2}, "principal_values_MHz": {"r²SCAN": [87.1, 88.0, 89.0], "LAK": [60.7, 61.5, 62.4], "HSE06": [69.2, 70.1, 71.5]}}], "ESR_pattern's_standard_deviation_mT": {"whole": {"r²SCAN": 555.3, "LAK": 580.6, "HSE06": 611.3}, "without_the_nucleus_that_adds_most": {"r²SCAN": 20.6, "LAK": 14.9, "HSE06": 15.3}}, "run_times": ["r²SCAN single point with spin, and hyperfine couplings, in VASP (173 atoms): 2,713 s on 16 vCPUs (AMD EPYC).", "LAK single point with spin, and hyperfine couplings, in VASP (173 atoms): 1,531 s on 16 vCPUs (Intel Xeon).", "HSE06 single point with spin, and hyperfine couplings, in VASP (173 atoms): 2,681 s on 32 vCPUs (Intel Xeon)."]}